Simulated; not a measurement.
{"formula": "Na3B6O10Br", "space_group": "Pnma", "property": "spin–orbit splittings at the band edges", "method": {"name": "r²SCAN with spin–orbit coupling", "program": "dft", "known_error": "In our tests on 11 semiconductors with no atom heavier than tellurium, r²SCAN's split-off energies were typically 5% under the measured ones (in Carrier and Wei, arXiv:cond-mat/0403409), while its gaps are usually too narrow, and its spin splittings have had only one test against measurement (Sakano et al., arXiv:1205.3005)."}, "notes": ["The bands, and so the gap, were made self-consistent with spin–orbit coupling, with no atom moved.", "The crystal has an inversion, which with time reversal keeps every level twofold, so no band's spins are split.", "The remaining notes are on the crystal's structure and ground state.", "The gap in r²SCAN is typically 20 to 30% too narrow, by our tests."], "caution": "The crystal's structure or ground state is in some doubt; see the notes after the results.", "structure": {"cell": {"a": 12.805, "b": 9.895, "c": 7.492}, "sites": [["Na", "4a", 0, 0, 0], ["Na", "4b", 0, 0, 0.5], ["Na", "4c", 0.1918, 0.25, 0.0957], ["B", "4c", 0.0064, 0.25, 0.7554], ["B", "4c", 0.182, 0.25, 0.619], ["B", "8d", 0.1607, 0.6186, 0.2491], ["B", "8d", 0.2274, 0.0188, 0.5167], ["O", "4c", 0.1124, 0.25, 0.774], ["O", "4c", 0.2942, 0.25, 0.6817], ["O", "8d", 0.0464, 0.6298, 0.253], ["O", "8d", 0.1646, 0.1296, 0.5108], ["O", "8d", 0.1858, 0.5112, 0.1238], ["O", "8d", 0.2034, 0.5956, 0.4246], ["Br", "4c", 0.4619, 0.25, 0.2894]], "relaxed_in": "r²SCAN", "starting_structure": "a calculated one from the Materials Project"}, "values": {"r²SCAN_gap_without_the_coupling_eV": 5.43, "r²SCAN_gap_with_the_coupling_eV": 5.36, "valence_top_at": "Γ", "conduction_bottom_at": "Γ", "valence_spin_splitting_meV": 0, "valence_spin_splitting_coefficient_α_eV_Å": 0, "conduction_spin_splitting_meV": 0, "conduction_spin_splitting_coefficient_α_eV_Å": 0}, "ground_state": {"method": "r²SCAN", "program": "dft", "energy_above_hull_meV_per_atom": 0, "magnetic_order": "none"}, "notes_on_the_results": {"notes": ["Without the coupling, neither edge is a threefold level that lies clear of the other bands, so no split-off energy is given.", "The remaining notes are on the crystal's structure and ground state.", "The crystal's relaxation moved far from the starting structure."]}, "run_times": {"this_property": ["r²SCAN+SOC single point with band energies (80 atoms, 12 k-points, with a search for the band edges over many further k-points): 58 s on 16 vCPUs (AMD EPYC)."]}}